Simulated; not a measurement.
{"formula": "VPd6Ag", "space_group": "P4/mmm", "property": "altermagnetism and spin splitting", "method": {"name": "r²SCAN", "program": "dft", "known_error": "Its classing of a given order agreed with a second analysis for all 137 antiferromagnets in our tests, so it is as sure as the calculated order and structure."}, "notes": ["In the calculated order, spins are opposed in all of the V–V pairs at 3.90 Å and in none at 5.52 Å. The real crystal's pattern can be another.", "The remaining notes are on the crystal's structure and ground state.", "r²SCAN can give a metal moments that are too large, or that the real one lacks, and can choose the wrong order."], "structure": {"cell": {"a": 3.903, "c": 7.853}, "sites": [["V", "1a", 0, 0, 0], ["Pd", "1c", 0.5, 0.5, 0], ["Pd", "1d", 0.5, 0.5, 0.5], ["Pd", "4i", 0, 0.5, 0.2381], ["Ag", "1b", 0, 0, 0.5]], "relaxed_in": "r²SCAN", "starting_structure": "a calculated one from the Alexandria database"}, "values": {"is_altermagnet": false, "largest_spin_moment_within_a_sphere_μB": 1.45}, "ground_state": {"method": "r²SCAN", "program": "dft", "energy_above_hull_meV_per_atom": 7, "magnetic_order": "antiferromagnetic"}, "notes_on_the_results": {"notes": ["It isn't an altermagnet, since a translation takes one spin's atoms to the other's, which makes the two spins' bands the same at every k-point. None of the orders that were searched is one."]}}